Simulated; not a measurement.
{"series": "Binding of C₃H₄N₂, to give Hg(II) with n × imidazole, at a net charge of +2", "what_changes": "the number of ligands, n", "about": "These values are gathered from the members' own records, and the series may have further members that aren't given here. A pair of members is compared in the methods that have both. The methods disagree on it if two put it in opposite orders, each by more than any stated margin, and it's otherwise too close to tell if one is within that margin. Signs are counted likewise. A percentage is null where the mean size is within the margin. Agreement between methods doesn't show that they're right.", "quantities": [{"quantity": "log₁₀ K of binding, with 12 outer waters", "methods_and_checks": ["Single points in def2-TZVPD and SMD water, with any CCSD(T) in a local approximation (DLPNO) and near its basis limit, on B3LYP-D4's structures and vibrations of the lowest forms that a learned potential proposed, at 25 °C. Any CCSD(T) has ωB97M-V's outer waters. All methods share their arrangements, which scatter by about 6 kJ/mol a solute, so small differences between members may be chance. Against 553 binding constants that were measured, or follow from measured constants, ωB97M-V's values with 12 outer waters were 2.5 powers of ten off on average (50% of their mean size), with a mean error of +1.8. The other methods' average misses were: PBE0-D3(BJ) 3.3, r²SCAN-D4 2.9, CCSD(T) 2.5 (on 131). Between like-charged cases that differ only in the ion or the ligand, the 2741 changes were off by 67% of their measured mean size, and 92% of the 1754 of a power of ten or more had the right sign. Within one oxidation state, the 2708 changes were off by 67% of their measured mean size, and 92% of the 1736 of a power of ten or more had the right sign. The check of ωB97M-V, whose marks were 2 powers of ten, 50% and 85%, was missed."], "members": [{"member": "n = 1", "note": "[Hg(H₂O)₆]²⁺ + C₃H₄N₂ ⇌ [Hg(C₃H₄N₂)(H₂O)₅]²⁺ + H₂O.", "ωB97M-V": 7.3, "PBE0-D3(BJ)": 7.2, "r²SCAN-D4": 6.4, "CCSD(T)": 9.1}, {"member": "n = 2", "note": "[Hg(C₃H₄N₂)(H₂O)₅]²⁺ + C₃H₄N₂ ⇌ [Hg(C₃H₄N₂)₂(H₂O)₃]²⁺ + 2 H₂O.", "ωB97M-V": 9.0, "PBE0-D3(BJ)": 10.7, "r²SCAN-D4": 9.0}], "agreement": {"margin": 0.5, "all methods": {"on_each_member's_sign": {"agree": 2, "disagree": 0}, "on_each_pair's_order": {"agree": 1, "disagree": 0}}, "PBE0-D3(BJ) against ωB97M-V": {"on_each_member's_sign": {"agree": 2, "disagree": 0}, "on_each_pair's_order": {"agree": 1, "disagree": 0}, "mean_difference": 0.8, "mean_absolute_difference_as_percent_of_the_mean_size": 11.0, "mean_absolute_difference_in_changes_between_members_as_percent_of_their_mean_size": 105.9}, "r²SCAN-D4 against ωB97M-V": {"on_each_member's_sign": {"agree": 2, "disagree": 0}, "on_each_pair's_order": {"agree": 1, "disagree": 0}, "mean_difference": -0.45, "mean_absolute_difference_as_percent_of_the_mean_size": 5.5, "mean_absolute_difference_in_changes_between_members_as_percent_of_their_mean_size": 52.9}}}, {"quantity": "log₁₀ K of binding, with no outer waters", "methods_and_checks": ["Single points in def2-TZVPD and SMD water, with any CCSD(T) in a local approximation (DLPNO) and near its basis limit, on B3LYP-D4's structures and vibrations of the lowest forms that a learned potential proposed, at 25 °C. Each species' form was chosen by ωB97M-V, allowing for outer waters, and so needn't be its lowest without them, or in another method. Against 553 binding constants that were measured, or follow from measured constants, ωB97M-V's values with no outer waters were 9.3 powers of ten off on average (185% of their mean size), with a mean error of +9.3. The other methods' average misses were: PBE0-D3(BJ) 10.0, r²SCAN-D4 10.1, LC-ωPBE-D3(BJ) 10.4, CCSD(T) 9.1 (on 188). Between like-charged cases that differ only in the ion or the ligand, the 2741 changes were off by 121% of their measured mean size, and 93% of the 1754 of a power of ten or more had the right sign. Within one oxidation state, the 2708 changes were off by 120% of their measured mean size, and 93% of the 1736 of a power of ten or more had the right sign. The check of ωB97M-V, whose marks were 2 powers of ten, 50% and 85%, was missed."], "members": [{"member": "n = 1", "note": "[Hg(H₂O)₆]²⁺ + C₃H₄N₂ ⇌ [Hg(C₃H₄N₂)(H₂O)₅]²⁺ + H₂O.", "ωB97M-V": 7.7, "PBE0-D3(BJ)": 8.8, "r²SCAN-D4": 7.9, "LC-ωPBE-D3(BJ)": 9.4, "CCSD(T)": 9.5}, {"member": "n = 2", "note": "[Hg(C₃H₄N₂)(H₂O)₅]²⁺ + C₃H₄N₂ ⇌ [Hg(C₃H₄N₂)₂(H₂O)₂]²⁺ + 3 H₂O.", "ωB97M-V": 11.1, "PBE0-D3(BJ)": 13.4, "r²SCAN-D4": 11.1, "LC-ωPBE-D3(BJ)": 14.4, "CCSD(T)": 14.9}], "agreement": {"margin": 0.5, "all methods": {"on_each_member's_sign": {"agree": 2, "disagree": 0}, "on_each_pair's_order": {"agree": 1, "disagree": 0}}, "PBE0-D3(BJ) against ωB97M-V": {"on_each_member's_sign": {"agree": 2, "disagree": 0}, "on_each_pair's_order": {"agree": 1, "disagree": 0}, "mean_difference": 1.7, "mean_absolute_difference_as_percent_of_the_mean_size": 18.1, "mean_absolute_difference_in_changes_between_members_as_percent_of_their_mean_size": 35.3}, "r²SCAN-D4 against ωB97M-V": {"on_each_member's_sign": {"agree": 2, "disagree": 0}, "on_each_pair's_order": {"agree": 1, "disagree": 0}, "mean_difference": 0.1, "mean_absolute_difference_as_percent_of_the_mean_size": 1.1, "mean_absolute_difference_in_changes_between_members_as_percent_of_their_mean_size": 5.9}, "LC-ωPBE-D3(BJ) against ωB97M-V": {"on_each_member's_sign": {"agree": 2, "disagree": 0}, "on_each_pair's_order": {"agree": 1, "disagree": 0}, "mean_difference": 2.5, "mean_absolute_difference_as_percent_of_the_mean_size": 26.6, "mean_absolute_difference_in_changes_between_members_as_percent_of_their_mean_size": 47.1}, "CCSD(T) against ωB97M-V": {"on_each_member's_sign": {"agree": 2, "disagree": 0}, "on_each_pair's_order": {"agree": 1, "disagree": 0}, "mean_difference": 2.8, "mean_absolute_difference_as_percent_of_the_mean_size": 29.8, "mean_absolute_difference_in_changes_between_members_as_percent_of_their_mean_size": 58.8}}}, {"quantity": "the product's shortest bond from the centre to that ligand, in Å", "methods_and_checks": ["B3LYP-D4 in C-PCM water, with no outer waters. Each species' form was chosen by ωB97M-V, allowing for outer waters, and so needn't be its lowest without them, or in another method."], "members": [{"member": "n = 1", "note": "In [Hg(C₃H₄N₂)(H₂O)₅]²⁺.", "B3LYP-D4": 2.128}, {"member": "n = 2", "note": "In [Hg(C₃H₄N₂)₂(H₂O)₂]²⁺.", "B3LYP-D4": 2.055}]}]}